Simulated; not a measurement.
{"step": "NH3* + Cl* → NH2* + HCl*", "face": "θ-CuAl₂(001)", "about": "Part of a network of reactions for the thermal atomic layer deposition of CuAl2 on itself. The slab was cut from the crystal at rev-vdW-DF2's lattice (a = 6.044, c = 4.870 Å), and is 7.1 Å thick, with its lowest 55% of atoms held and Al outermost. In rev-vdW-DF2 it had the lowest surface energy of 29 endings of 9 low-index faces that aren't polar, each in its smallest cell, at chemical potentials midway between those of the film's equilibria with its two neighbouring solids. In rev-vdW-DF2's tests of this slab with Cl, CO and an adatom, a finer k-mesh than the energies' moved an energy of adsorption by up to 0.07 eV (5.8%), a wider cell (where the site was the same) by 0.02 eV (1.8%), and more held layers by 0.10 eV (8.0%), where the percentages are of those energies' mean size. The film is taken to be this form of the crystal, though it may grow in another, or be amorphous.", "method": "Plane-wave PAW DFT in our DFT code. rev-vdW-DF2 made the structures and vibrations, from starts that learned potentials proposed, and r²SCAN+rVV10, optB88-vdW and RPBE are single points on those structures. optB88-vdW is close kin to rev-vdW-DF2, so their agreement shows little, and RPBE has no dispersion, so it binds large fragments too weakly. A star marks what is adsorbed. Each fragment is alone in its cell on a clean face, where a film that grows is crowded and rough. Energies are electronic, with no zero-point energy unless they say so. The slab is Al64Cu24, with its lowest 48 atoms held, in a cell of 1.46 nm² by 25 Å, with a dipole correction. Its k-mesh is 3×3 for structures and 3×3 for energies, which are extrapolated from a Gaussian smearing of 0.2 eV. Each energy had a search for lower electronic states. rev-vdW-DF2's also tested for a magnet, and the other methods have spin only where it found one. Wavenumbers are with the slab held still, so by the reduced mass the stretch of a bond to one of its atoms is too low, by up to about half where that atom is much the lighter. Reactants and products are each at their lowest found, and apart, from runs that aren't among those timed here. Atoms count as bonded within 1.22 times the sum of their covalent radii plus 0.1 Å, and hollows of different stacking aren't told apart.", "search": "The learned potential PET-MAD began 18 scans and 40 guesses with the bonds half made, and refined the lowest, which it also tried at 24 other places. Another learned potential climbed from 32 copies of the lowest tops. DFT tried 3 of the lowest paths, and a lower one may exist. Moves between sites and conformers are taken to be faster than the step. One calculator jumped between all these structures, which is the likely cause of any warning on its trajectory's energy.", "known_errors": ["Against 15 barriers of small molecules on Ru, Rh, Ir and NiAl, derived from measurements (three are those of functionals that match molecular beams, one of them RPBE), the mean absolute error was 0.41 eV (46% of the mean size) in rev-vdW-DF2, 0.50 (55%) in r²SCAN+rVV10, 0.35 (39%) in optB88-vdW and 0.16 (18%) in RPBE. On average rev-vdW-DF2 put the 7 from the gas 0.56 eV (77%) too low, the 5 splittings on the surface 0.29 eV (31%) too low and the 3 recombinations 0.28 eV (22%) too high. In rev-vdW-DF2, 29 differences between them of over 0.2 eV (0.87 on average) were 58% off, and 86% had the right sign. So rev-vdW-DF2 missed our pass mark (0.2 eV and 25%, with differences under 50% off and 85% right in sign). RPBE met it. Trends between faces are barely tested. No measured case had a halogen, a precursor or a large ligand, or was on Mo or a silicide.", "A random 162 steps were searched again on PET-MAD alone, about three times as hard and from another seed. In rev-vdW-DF2 its top was over 0.1 eV lower (about 14% of a typical barrier) in 24, and that much higher in 11. Only 10 of the lower ones were converged saddles that lead to the products, and those were at most 0.5 eV lower.", "As a test of the program alone, VASP made r²SCAN+rVV10 single points on the same structures for 1099 steps of smaller fragments without spin. Its barriers differed from our DFT code's by a mean 0.004 eV (0.6% of their mean size), and by at most 0.03."], "outcome": "The top is a saddle that was converged on DFT's forces, with a negative curvature along its mode. DFT relaxations from its two sides gave the structures before and after it. Those could stop at 0.05 eV/Å, so either may be a shelf and no true minimum.", "top_above_the_reactants_eV": {"rev-vdW-DF2": 1.63, "r²SCAN+rVV10": 1.78, "optB88-vdW": 1.63, "RPBE": 1.65, "range": "0.15 eV, 9% of their mean size (0.15 eV without RPBE)"}, "reaction_energy_eV": {"rev-vdW-DF2": 1.05, "r²SCAN+rVV10": 0.93, "optB88-vdW": 1.09, "RPBE": 1.05, "range": "0.16 eV, 16% of their mean size (0.16 eV without RPBE)", "signs": "agree"}, "rates": {"about": "By transition-state theory, at kT/h over the highest in free energy of the top and the two sides, with no tunnelling, diffusion or count of equivalent paths. Where two fragments meet, a constant is per site, and is to be multiplied by both coverages. The adsorbate's atoms vibrate harmonically on a rigid slab, with imaginary modes and those under 50 cm⁻¹ raised to that, which understates the entropy of what is loosely bound.", "°C": [200, 300, 400], "forward": {"rev-vdW-DF2_zero_point_change_to_the_top_eV": -0.14, "rev-vdW-DF2_prefactor_over_the_top_at_300_°C_per_s": "1.7e+12", "log10_rate_constant_per_s": {"rev-vdW-DF2": [-3.7, -0.9, 1.1], "r²SCAN+rVV10": [-5.3, -2.2, 0.0], "optB88-vdW": [-3.7, -0.9, 1.1], "RPBE": [-3.9, -1.0, 1.0], "range": [1.6, 1.3, 1.1], "range_without_RPBE": [1.6, 1.3, 1.1]}}, "backward": {"rev-vdW-DF2_zero_point_change_to_the_top_eV": 0.0, "rev-vdW-DF2_prefactor_over_the_top_at_300_°C_per_s": "2.8e+12", "log10_rate_constant_per_s": {"rev-vdW-DF2": [6.3, 7.4, 8.1], "r²SCAN+rVV10": [3.4, 5.0, 6.1], "optB88-vdW": [6.7, 7.7, 8.4], "RPBE": [6.1, 7.2, 8.0], "range": [3.3, 2.7, 2.3], "range_without_RPBE": [3.3, 2.7, 2.3]}}}, "in_rev-vdW-DF2": {"apart": {"NH3*": "N to 1 Al", "Cl*": "Cl to 1 Al", "HCl*": "no bond to the slab", "NH2*": "N to 2 Al"}, "along_the_path": {"before": {"eV_against_the_top_on_the_structures_mesh": -1.89, "parting_N1–H2_Å": 1.04, "forming_H2–Cl5_Å": 2.22, "bonded": "N to 1 Al; Cl to 1 Al"}, "top": {"eV_against_the_top_on_the_structures_mesh": 0.0, "parting_N1–H2_Å": 1.85, "forming_H2–Cl5_Å": 1.34, "bonded": "N to 2 Al"}, "after": {"eV_against_the_top_on_the_structures_mesh": -0.31, "parting_N1–H2_Å": 3.77, "forming_H2–Cl5_Å": 1.32, "bonded": "N to 2 Al"}}, "at_the_top": {"bonds_to_the_slab_Å": {"N1–Al(s)": [1.96, 2.49]}, "own_bonds_Å": {"N1–H3": 1.03, "N1–H4": 1.03, "H2–Cl5": 1.34}, "bader_charge_e": -0.89, "bader_charges_e": {"N1": -1.46, "H2": 0.32, "H3": 0.34, "H4": 0.34, "Cl5": -0.42}, "work_function_eV": {"clean": 4.06, "with_it": 4.11}, "largest_move_of_a_slab_atom_Å": 0.42, "wavenumbers_cm-1": "107i 22 44 137 160 375 407 576 603 808 865 1480 2185 3282 3379", "structure_Å": "N1 0.00 0.00 1.90; H2 -1.60 0.46 2.71; H3 0.40 0.68 2.56; H4 -0.08 -0.89 2.41; Cl5 -2.74 0.80 3.33; Al(s) -1.60 0.71 0.13; Al(s) 1.12 -0.31 0.32"}}, "notes_on_the_results": {"doubts": ["The minimum just before the top, with the reactants side by side, lies 0.26 eV below them apart, so the barrier from there is that much higher."]}, "run_times": ["a search for a fragment's poses with the learned potential PET-MAD (92 atoms): 205 s on 16 vCPUs (AMD EPYC).", "a search for a step's saddles with the learned potential PET-MAD (93 atoms): 1,964 s on 16 vCPUs (Intel Xeon).", "rev-vdW-DF2 search for a saddle and its ends in our DFT code, with the learned potential PET-MAD choosing the steps, 2 runs (93 atoms): 1,081 to 1,212 s each on 16 vCPUs (AMD EPYC).", "rev-vdW-DF2 relaxation of a slab in our DFT code (88 atoms): 45 s on 16 vCPUs (AMD EPYC).", "rev-vdW-DF2 single point on a slab in our DFT code, with a search for lower electronic states, 3 runs (88 to 93 atoms): 29 to 321 s each on 16 vCPUs (AMD EPYC).", "r²SCAN+rVV10 single point on a slab in our DFT code, with a search for lower electronic states, 2 runs (88 to 93 atoms): 112 to 215 s each on 16 vCPUs (AMD EPYC).", "optB88-vdW single point on a slab in our DFT code, with a search for lower electronic states, 2 runs (88 to 93 atoms): 32 to 71 s each on 16 vCPUs (AMD EPYC).", "RPBE single point on a slab in our DFT code, with a search for lower electronic states, 2 runs (88 to 93 atoms): 34 to 62 s each on 16 vCPUs (AMD EPYC).", "searches for saddles and their ends with a learned potential, and not DFT (93 atoms): 70 s on one shared H100.", "rev-vdW-DF2 force constants of an adsorbate by finite differences in our DFT code (93 atoms): 1,471 s on 16 vCPUs (Intel Xeon)."]}